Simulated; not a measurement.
{"material": "A free film of non-polar orthorhombic (Pbcn) HfO2 with (100) faces, 6 layers of cations thick, at -3% biaxial strain, bare", "series": ["A free film of non-polar orthorhombic (Pbcn) HfO2 with (100) faces, 6 layers of cations thick, bare. What changes is the strain.", "A free film of HfO2 with faces that come from the fluorite cube's {100}, 6 layers of cations thick, at -3% biaxial strain, bare. What changes is the phase and its face.", "A free film of a compound in the phase non-polar orthorhombic (Pbcn) with (100) faces, 6 layers of cations thick, at -3% biaxial strain, bare. What changes is the compound."], "method": "Plane-wave PAW DFT in VASP 6.6.1, with static nuclei and a 600 eV cutoff, on a neutral periodic film of Hf12O24 with 14 Å of vacuum and a dipole correction. It was cut from the crystal's r²SCAN+rVV10 structure (indexed on a cell of 4.899, 5.708 and 5.204 Å at 90.0°, 90.0° and 90.0°), with a face of 5.048 × 5.537 Å at 90.0°. Energies are on a 2×2 k-mesh that is shifted off Γ. Levels are on a 2×2 one with Γ, which can miss a band's edge, and so are HSE06's energies, as differences from r²SCAN+rVV10's. One-shot HSE06 is HSE06's energy and levels on r²SCAN+rVV10's orbitals, without self-consistency. There is no vibrational energy, substrate or electrode. The learned potential PET-MAD, with an electrostatic term of ours, relaxed 245 arrangements of a face on 1 cut between the layers of cations, with the inside held, and then 72 whole films. It also relaxed 19 starts made from the forms that like films take at another thickness or strain, in a smaller cell or in a like compound. This film comes from such a start. With steps from PET-MAD, r²SCAN+rVV10 relaxed 9 structures, and this is the lowest that keeps the phase. The others ended -0.53, -0.65, +0.79, +0.79, -2.15, -2.22, -2.22 and -2.30 eV from it. One that only DFT keeps may have little or no barrier against leaving its phase. No larger cell was searched, and no other phase unless this film or a like one fell into it. Every atom was free, with no symmetry. The other functionals' values are single points on that structure and on its crystal's. By our own marks, a film keeps its phase if at most a twentieth of its middle layers' bonds break, as few are new, and as vectors they lie within 0.35 Å of the crystal's on average. A bond that moves by over 1.2 Å counts as broken.", "known_errors": ["r²SCAN+rVV10's bare surface energies, as means over Wulff shapes, against 17 measured on oxides, nearly all by calorimetry on powders: 28% off on average (our mark is 25%), and 7 are too large in size; the changes between them are 79% off (mark 50%), and 37 of 49 go the right way. This missed our marks. The measurements disagree too: monoclinic ZrO2 has 3.45 J/m² by its heat of solution (Radha et al., 2009), and 1.93 by that of adsorbing water (Drazin and Castro, 2015).", "r²SCAN+rVV10's shifts of the outer atoms, against 18 from diffraction on TiO2, Al2O3, MgO and ZnO: 64% off on average (our mark is 40%), and 12 are too large in size; 16 of 18 have the right sign. This missed our marks.", "The crystals' ionisation energies in HSE06, one-shot or self-consistent, against 9 from photoemission on oxides and GaN: 7% off on average (our mark is 10%), and 3 are too large in size; the changes between them are 71% off (mark 50%), and 24 of 27 go the right way. This missed our marks.", "A search with twice the effort, from another seed, found a lower form, by over 0.02 J/m², in 0 of 40 bare films that keep their phase. The largest gain was 0.00 J/m², or 0% of their mean surface energy.", "The records give the forms so found, but a film with no such start may have missed as much.", "In PBEsol, Quantum ESPRESSO's energies for each area differ from VASP's by 1.1% on average, in 82 of our bare films.", "On average over the 348 of our bare HfO2 films that had both, one-shot HSE06 differs from self-consistent HSE06 by 0.3% in the energy for each area, +0.05 eV (+0.6%) in the ionisation energy and +0.13 eV (+2.5%) in the gap.", "Another code, our DFT code, with its own PAW files, puts the polar, antipolar and tetragonal crystals' r²SCAN+rVV10 energies over the monoclinic's within 2.1 meV per cation of VASP's, and within 3.5%."], "doubts": ["Some of these results are doubtful; see the notes after them."], "thickness_at_the_crystal's_density_nm": 1.51, "r²SCAN+rVV10_phase": "Of the 36 bonds that its middle has as cut, it has broken 0, and it has made 1 new. As vectors they lie 0.27 Å from the crystal's. The coordination there is 5.8. So it keeps its phase. It is only metastable, as another film that was found lies 2.30 eV a cell (191 meV per cation) lower in r²SCAN+rVV10, at the same lattice. Of the 36 bonds that that one's middle has as cut, it has broken 13, and it has made 3 new. As vectors they lie 1.26 Å from the crystal's. The coordination there is 5.9. So it has left its phase, as it was cut. Of the compound's crystals that we calculated, each turned and strained to fit, the nearest to its middle is monoclinic (P2₁/c), with the atoms a root-mean-square 0.51 Å off, and the next is rhombohedral (R3), at 0.58 Å. That is no close fit.", "energies": {"about": "The film's energy over that of its crystal under the same strain, for the area of its two faces, so it's their mean.", "surface_energy_J_per_m2": {"r²SCAN+rVV10": 2.5, "r²SCAN": 2.271, "PBEsol": 2.065, "LDA": 2.322, "one-shot HSE06": 2.192, "HSE06": 2.185, "spread_as_percent_of_the_main_value": 17}, "the_compound's_usual_phase": "monoclinic (P2₁/c)", "the_film's_energy_over_that_phase's_crystal_meV_per_cation": {"r²SCAN+rVV10": 880.9, "r²SCAN": 800.1, "PBEsol": 765.5, "LDA": 866.6, "one-shot HSE06": 752.0, "HSE06": 749.7}, "its_own_crystal's_part_of_that_meV_per_cation": {"r²SCAN+rVV10": 154.1, "r²SCAN": 139.8, "PBEsol": 165.1, "LDA": 191.4, "one-shot HSE06": 114.5, "HSE06": 114.3}}, "r²SCAN+rVV10_stress": {"about": "The film's stress beyond its crystal's, as the mean of its two faces. It's positive where a face would shrink, and x is along the cell's first axis.", "surface_stress_N_per_m": {"xx": 4.65, "yy": 11.37, "xy": -2.92}, "the_crystal's_own_GPa": {"xx": -6.23, "yy": -2.97, "xy": 0.0}}, "levels_eV": {"the_top's_vacuum_over_the_bottom's": {"r²SCAN+rVV10": -0.24, "r²SCAN": -0.25, "PBEsol": -0.25, "LDA": -0.25, "HSE06": -0.24}, "about_the_edges": "Against the vacuum beside each face. The film's own edges are its last filled and first empty levels, wherever in the film they lie. The crystal's edges are those of the bulk, placed by the mean potential at the middle layers' cations, so they leave out surface states and confinement.", "the_film's_own_edges": {"r²SCAN+rVV10": {"top": {"ionisation_energy": 6.94, "electron_affinity": 3.1}, "bottom": {"ionisation_energy": 7.18, "electron_affinity": 3.34}, "gap": 3.84}, "one-shot HSE06": {"top": {"ionisation_energy": 7.72, "electron_affinity": 2.67}, "bottom": {"ionisation_energy": 7.96, "electron_affinity": 2.91}, "gap": 5.05}, "HSE06": {"top": {"ionisation_energy": 7.64, "electron_affinity": 2.75}, "bottom": {"ionisation_energy": 7.89, "electron_affinity": 3.0}, "gap": 4.89}}, "the_crystal's_edges": {"r²SCAN+rVV10": {"top": {"ionisation_energy": 8.06, "electron_affinity": 2.36}, "bottom": {"ionisation_energy": 8.29, "electron_affinity": 2.6}, "gap": 5.69}, "one-shot HSE06": {"top": {"ionisation_energy": 8.8, "electron_affinity": 1.86}, "bottom": {"ionisation_energy": 9.04, "electron_affinity": 2.1}, "gap": 6.94}, "HSE06": {"top": {"ionisation_energy": 8.81, "electron_affinity": 1.98}, "bottom": {"ionisation_energy": 9.05, "electron_affinity": 2.22}, "gap": 6.83}}}, "r²SCAN+rVV10_structure": {"about": "Coordinations are Hoppe's effective ones, with their weighted bond lengths. An anion's charge is Bader's, with its hydrogens'. A face's anions are those down to 1.2 Å under its outer layer of cations.", "space_group_within_0.05_A": "P1", "its_cut_leaves_two_like_faces": true, "the_crystal": {"coordination": 5.8, "bond_A": 2.073, "bader_charge_e": 2.66, "anions": ["8 O on 3 cations at 2.09 Å, -1.33 e"]}, "layers_of_cations_from_the_top": {"coordination": [5.0, 6.6, 5.9, 5.6, 6.2, 4.9], "bond_A": [2.066, 2.137, 2.085, 2.084, 2.124, 2.052], "bader_charge_e": [2.56, 2.65, 2.66, 2.65, 2.65, 2.59]}, "spacings_between_them_A": [2.202, 2.611, 2.51, 2.501, 2.703], "their_changes_from_the_crystal's_percent": [-12.6, 3.7, -0.3, -0.7, 7.3], "each_face's_anions_and_any_foreign_ones_inside": {"top": ["2 O on 2 cations at 1.97 Å, -1.21 e", "2 O on 4 cations at 2.25 Å, -1.38 e"], "bottom": ["2 O on 2 cations at 2.04 Å, -1.29 e", "2 O on 3 cations at 2.08 Å, -1.31 e"]}, "cell_A": [[5.048, 0.0, 0.0], [0.0, 5.537, 0.0], [0.0, 0.0, 28.4]], "fractional_positions": {"O": "0.5739 0.3848 0.7540; 0.0731 0.5425 0.7539; 0.5029 0.9753 0.6901; 0.0034 0.9506 0.6896; 0.4776 0.4757 0.6697; 0.9784 0.4513 0.6692; 0.6048 0.8522 0.6043; 0.1018 0.0744 0.6038; 0.6151 0.3468 0.5845; 0.1170 0.5892 0.5824; 0.9521 0.3585 0.5112; 0.4651 0.0169 0.5062; 0.4570 0.5296 0.5047; 0.9418 0.8362 0.4956; 0.1097 0.0900 0.4323; 0.6090 0.4031 0.4165; 0.5540 0.9253 0.4099; 0.1009 0.5548 0.4047; 0.0077 0.9922 0.3475; 0.4668 0.5331 0.3371; 0.4348 0.1090 0.3073; 0.9175 0.5993 0.3023; 0.9039 0.1374 0.2517; 0.3915 0.6473 0.2460", "Hf": "0.2613 0.2854 0.7184; 0.7607 0.6420 0.7181; 0.7514 0.1604 0.6412; 0.2503 0.7627 0.6402; 0.2737 0.2639 0.5494; 0.7586 0.6563 0.5481; 0.7624 0.1666 0.4633; 0.2722 0.7590 0.4575; 0.3113 0.2343 0.3750; 0.7841 0.6931 0.3696; 0.1396 0.8946 0.2799; 0.6216 0.3987 0.2744"}}, "notes_on_the_results": {"doubts": ["Any faces with which it leaves its phase are passed over, so its faces needn't be those that it has at other thicknesses.", "No barrier towards the lower film was calculated, so this one may only rest on a shoulder on the way there."]}, "run_times": ["a crystal's r²SCAN+rVV10 relaxation in VASP, with steps from PET-MAD, 4 runs (12 to 24 atoms): 415 to 482 s each on 16 vCPUs (AMD EPYC).", "a search of the faces with the learned potential PET-MAD, 2 runs (36 atoms): 128 to 183 s each on 16 vCPUs (AMD EPYC, Intel Xeon).", "a film's r²SCAN+rVV10 relaxation in VASP, with steps from PET-MAD, 10 runs (36 atoms): 405 to 2,163 s each on 16 vCPUs (AMD EPYC, Intel Xeon).", "relaxations with the learned potential PET-MAD, 5 runs (36 atoms): 37 to 81 s each on 8 vCPUs (AMD EPYC, Intel Xeon).", "a film's single points in VASP, in r²SCAN+rVV10, r²SCAN, PBEsol and the LDA, with Bader's charges by critic2 (36 atoms): 594 s on 16 vCPUs (AMD EPYC).", "a film's one-shot HSE06 single point in VASP, after one in r²SCAN+rVV10 (36 atoms): 394 s on 16 vCPUs (AMD EPYC).", "a film's HSE06 single point in VASP, after one in r²SCAN+rVV10 (36 atoms): 1,226 s on 32 vCPUs (Intel Xeon).", "a crystal's single points in VASP, in r²SCAN+rVV10, r²SCAN, PBEsol and the LDA, with Bader's charges by critic2, 2 runs (12 atoms): 166 to 192 s each on 8 vCPUs (AMD EPYC).", "a crystal's one-shot HSE06 single point in VASP, after one in r²SCAN+rVV10, 4 runs (12 atoms): 95 to 192 s each on 8 vCPUs (AMD EPYC).", "a crystal's HSE06 single point in VASP, after one in r²SCAN+rVV10, 2 runs (12 atoms): 472 to 637 s each on 16 vCPUs (AMD EPYC).", "a crystal's single points in VASP, in r²SCAN+rVV10, r²SCAN, PBEsol and the LDA, with Bader's charges by critic2, 2 runs (12 atoms): 176 to 228 s each on 16 vCPUs (AMD EPYC).", "a crystal's HSE06 single point in VASP, after one in r²SCAN+rVV10, 2 runs (12 atoms): 583 to 905 s each on 32 vCPUs (AMD EPYC).", "a crystal's r²SCAN+rVV10 relaxation in VASP, with steps from PET-MAD, 6 runs (12 atoms): 264 to 519 s each on 8 vCPUs (AMD EPYC)."]}